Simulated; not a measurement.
{"film": "CoSi2", "face": "CoSi₂(110)", "precursor": "Co(iPr-dad)2", "co_reactants": ["SiCl4", "H2"], "abbreviations": {"iPr-dad": "1,4-diisopropyl-1,4-diazabutadiene, C8H16N2"}, "about": "A calculated cycle of thermal atomic layer deposition (ALD), in growth on one face of the film itself, so it says nothing of nucleation on another material. Its values are calculated, and use a measurement only where they say so. The precursor and the process may never have been tried, and volatility wasn't calculated. * marks an adsorbed species, (g) a gas and (s) a solid. Formulas show which atoms are joined, and no multiple bonds.", "caveat": "In rev-vdW-DF2's tests of this slab with Cl, CO and an adatom, a finer k-mesh than the energies' moved an energy of adsorption by up to 0.03 eV (1.8%), a wider cell (where the site was the same) by 0.02 eV (1.3%), and more held layers by 0.03 eV (1.8%), where the percentages are of those energies' mean size.", "series": ["Thermal ALD on CoSi₂(110) with SiCl4 and then H2, in which the metal's precursor changes", "Thermal ALD on CoSi₂(110) from Co(iPr-dad)2, in which the co-reactant changes", "Thermal ALD from Co(iPr-dad)2 and SiCl4 and then H2, in which the film or its face changes"], "conditions": "Co(iPr-dad)2 at 10 Pa for 2 s, then SiCl4 at 100 Pa for 10 s, then H2 at 100 Pa for 10 s, each followed by 5 s in vacuum.", "method": {"slab": "The slab was cut from the crystal at rev-vdW-DF2's lattice (a = 5.349 Å), and is 7.6 Å thick, with its lowest 60% of atoms held and Co and Si outermost. In rev-vdW-DF2 its surface energy is 16% above that of the lowest face that was tried, (111), at chemical potentials midway between those of the film's equilibria with its two neighbouring solids.", "dft": "Plane-wave PAW DFT in our DFT code. Each adsorbed fragment and each step was calculated alone on a slab about 11 to 14 Å wide. Learned potentials proposed poses and paths, and rev-vdW-DF2 gave the structures and the adsorbates' harmonic vibrations. r²SCAN+rVV10, optB88-vdW and RPBE are single points on those. optB88-vdW is close kin to rev-vdW-DF2, so their agreement shows little. RPBE has no dispersion, and can leave a molecule unbound on those structures, which acts as a false barrier to its landing, so its kinetics means little for bulky precursors.", "network": "The steps were listed by rule: the loss of each ligand, the scissions of small fragments, chosen transfers of H and of ligands, and the ways to volatile products. A step outside that list may be faster. A metal complex or silane that any of our cycles doses is taken only in the pose in which it lands, even where a step makes it on the face. Some have a form that is lower by 0.2 to about 2 eV, so such a step can be far too slow. A larger ligand breaks down only by the one or two routes that a rough search with the learned potential PET-MAD found easiest, and takes H in one order. That choice matters: for one Ru precursor, adding other cycles' carbon fragments cut the growth 7 to 600 times, and the precursor's own deposition thousands of times.", "rates": "Harmonic transition-state theory, on the adsorbates' own modes less a saddle's lowest, with those under 50 cm⁻¹ raised to that, and ideal gases with their full entropy. There's no tunnelling, and equivalent paths count once. Diffusion and a molecule's landing in its adsorbed state are assumed to have no barrier. An atom joins or leaves a solid, with no barrier, as a bare adatom. On a flat face a lone one usually lies well above the solid, so the last ligand may leave more easily at a real step or island. A metal atom can also do so with one of the face's O, as at a kink, and in a further run with one halogen. Either can give etching, which may or may not be real. Where DFT's layers of a compound film's own elements, or of Al or Zn, gather into islands, atoms also pass straight between those and the solids, which can speed etching as well as growth, though a step's values are a lone adatom's. Other atoms first have to leave theirs.", "simulation": "Our own mean-field rate equations, with 15 sites a nm² and nothing fitted to measurements, ran from the clean face for up to 100 cycles. Residues can go on building up for thousands, so even a growth that isn't marked as still changing may later fall, or stop. By-products never return, one with a metal, Si or B but no C or H leaves no faster than its vapour pressure in that functional allows (where it isn't also a reactant, and the calculated solids and 100 Pa of O2 can make it up; RPBE's is often many powers of ten above the others', and can give false etching), and the face keeps its structure. In a cycle, residues stay on top and block the face, and a solid that their chemical potentials favour is only noted. The precursor was also run by itself, on the steps that all its cycles on this face share, and once more with its metal's carbides, nitrides, oxides and phosphides free to grow and one atomic layer of the film within reach. Any carbon of its own can also become graphite, with no barrier, in a third such run, and in no other. In those three its own O, and its N except on a nitride, are crowded as its other fragments are. No other solid has a surface of its own, so the model can miss the growth of an oxide that ends a real window. The cycles ended sooner only where they repeated exactly, or were very slow to integrate. Any others are marked as still changing if their deposit varied by over 5% plus 0.005 atoms a nm² in the last 30, unless they swing. A swing's mean can depend on the time steps. The metal and each calculated compound of the film's two elements can grow, with no barrier to nucleation or to mixing, though a bare metal atom reaches a compound only through its pure solid, and one atomic layer of the earlier film can react in each cycle, or in the whole of a reactant's run by itself. Many windows rest on that depth. Si or B that nothing takes up stays adsorbed, so its dose limits itself by assumption. Bare foreign adatoms that are under 1e-20 a site name no solid, unless the face also holds islands of them, or bare carbon chains.", "crowding": "A fragment's binding weakens as in DFT's layers of it, or of one with the same two or more atoms other than H, and steeply beyond the densest, which a small cell can make too sharp for a large ligand. Any other, and NH3, is raised by the layer's spreading pressure times its van der Waals footprint, and if it's volatile by at most its binding. Any attraction in DFT's layers is left out, unless single atoms gather into islands. A gas with a calculated vapour pressure counts as volatile above 1e-4 Pa, a sharp switch that can itself start or stop the growth. Only this cycle's own layers lend their curves, so another cycle on this face may crowd the same fragment differently. A molecule that may lie on top of the layer takes almost no room, so one that evaporates slowly can pile up past a layer. A metal complex's saddle is raised as its reactants are, and any other by the mean of its two sides. There are no hydrogen bonds between unlike species, so NH3 and H2O are hindered too much. In 5678 of our rev-vdW-DF2 calculations of a fragment or a saddle in a layer of another, made after this rule was chosen, the mean rise was 0.52 eV, and 0.80 eV by this rule, whose mean error was 0.50 eV (77% of the rises' mean size). 40% of those layers were of O, CO, Cl or F, and 75% on pure metals. A full layer can jam, since a step's products need their whole size in it, which can give a false lack of growth. Growth can be very sensitive to those sizes: making one residue 7% smaller cut one cycle's a hundredfold, and giving fragments that differ only in H their own sizes, in place of one, moved some onsets by over 200 K, in several functionals alike. The model also assumes that H crowds only H, that bare metal atoms crowd only each other, that a co-reactant's own O, N, halogen, Si, B, Al or Zn species crowd only each other (but for O beside a halide or oxide precursor), and that all the rest crowd each other. In DFT's layers those groups do crowd each other. The assumption stands in for a real layer's defects and for reactions on top of it, so the groups' amounts can add up to more than a real face holds. One further run has a single group. Where a layer was calculated in two cells, and its lone fragment binds more strongly in the wider one than in the narrower, that gain is left out, as is any smaller repulsion."}, "checks_against_measurements": ["This model missed our pass mark against published processes (70% of each outcome right, and temperatures within 50 K, better than guessing their median and 75% in order). So did an earlier version, whose cases guided its changes. It ran at its own doses, on flat faces, and is fitted to no case, but wasn't built blind to any. Growth counted, self-limited or not, at any temperature that the paper tried, unless one foreign solid stayed favoured. The figures are rev-vdW-DF2's. Its new cases are too few for a pass. Of 6 processes that grew the metal, it grew it in 3, but all of those are just old cases with one more dose. In 6 that grew an oxide or a nitride, it grew no metal, but nothing else either. For 7 precursors, its temperatures of decomposition were a mean 219 K from the published ones (42% of the absolute temperature; +162 K with its sign), or 120 K (23%; +40 K) if their carbon can become graphite, against 85 K for guessing their median. Many of the published ones are only upper bounds, and one is disputed. On the old cases, which are no test of the changes, it grew the metal in 19 of the 24 that did (RPBE in 4, and rev-vdW-DF2 in 2 if every adsorbate crowds every other), and wrongly in 3 of the 11 that didn't. It was off by 78 K (16%; +58 K) in 18 lowest reported temperatures of growth, against 47 K for guessing, and by 267 K (50%; +255 K) in 8 of decomposition, or 126 K (24%; +37 K) with graphite, against 86 K. Temperatures outside 50 to 650 °C count as those ends, and without graphite 9 of the 15 precursors didn't decompose below 650 °C. Most of the processes that grew the metal burn the ligands of Ru, Rh or Ir, and none confirms the model's growth from a chloride, or of a silicide or an aluminide.", "The model also missed our pass mark on published processes for Co, Cu, Ni, Pt, W and four nitrides, with no silicide or aluminide among them. They were listed beforehand, but the model was then changed after runs on closely related cycles, and a few weren't calculated. In rev-vdW-DF2 it grew the metal in 13 of 15 that did (7 if every adsorbate crowds every other, and 4 in RPBE), though two of those were only a Cu precursor's own decomposition. The count stayed at 13 until more of nitrogen's steps were added, which made it 14, but that came after these results had been seen, so the gain is no test. It grew the metal in just 2 of 12 more that had been set aside as poorer tests. It grew a conducting nitride in 2 of 10 that did, and only from 450 °C. Of 28 that gave an oxide, another nitride or nothing, it wrongly grew the conductor in 11 (4 with that crowding), and nothing in 14. With O₂ or O₃ as the only co-reactant, all 12 processes of Co, Cu, Ni and W really gave oxides, but it gave the metal in 7. It was off by a mean 122 K (23% of the absolute temperature; +89 K with its sign) in 11 lowest reported temperatures of growth, most of all on the nitrides, against 79 K for guessing their median. In 11 temperatures of decomposition, many only bounds and none on Cu or Ni, it was off by 264 K (51%; +264 K), or 135 K (26%; +84 K) with graphite, against 66 K. Those figures count as 650 °C the 2 that didn't grow below that, and the 7 that didn't decompose (1 with graphite).", "Against the tabulated enthalpies of 26 whole reactions of 12 precursors (halides, carbonyls and RuO₄), for each molecule of precursor, the mean absolute error was 1.57 eV (47% of the mean size) in rev-vdW-DF2, 1.59 (47%) in r²SCAN+rVV10, 1.94 (57%) in optB88-vdW and 1.76 (52%) in RPBE. Every one was too far uphill in every method, so the methods' spread doesn't show this error. VASP repeated three of them in all but RPBE, and was a further 0.05 to 0.36 eV uphill (2% to 13% of the error). In rev-vdW-DF2, 93 differences between them of over 0.3 eV (5.1 on average) were 15% off, and 95% had the right sign. So rev-vdW-DF2 missed our pass mark (0.5 eV and 15%). For 3 that burn two precursors' ligands, the mean absolute error was 5.53 eV (8.9% of the mean size) in rev-vdW-DF2, 4.46 (7.1%) in r²SCAN+rVV10, 5.67 (9.1%) in optB88-vdW and 4.88 (7.8%) in RPBE. So rev-vdW-DF2 missed our pass mark (the same).", "Against 15 barriers of small molecules on Ru, Rh, Ir and NiAl, derived from measurements (three are those of functionals that match molecular beams, one of them RPBE), the mean absolute error was 0.41 eV (46% of the mean size) in rev-vdW-DF2, 0.50 (55%) in r²SCAN+rVV10, 0.35 (39%) in optB88-vdW and 0.16 (18%) in RPBE. On average rev-vdW-DF2 put the 7 from the gas 0.56 eV (77%) too low, the 5 splittings on the surface 0.29 eV (31%) too low and the 3 recombinations 0.28 eV (22%) too high. In rev-vdW-DF2, 29 differences between them of over 0.2 eV (0.87 on average) were 58% off, and 86% had the right sign. So rev-vdW-DF2 missed our pass mark (0.2 eV and 25%, with differences under 50% off and 85% right in sign). RPBE met it. Trends between faces are barely tested. No measured case had a halogen, a precursor or a large ligand, or was on Mo or a silicide.", "Against 9 binding energies of H, O and small molecules on Ru, Rh and Ir, derived from measurements, the mean absolute error was 0.33 eV (29% of the mean size) in rev-vdW-DF2, 0.49 (43%) in r²SCAN+rVV10, 0.33 (29%) in optB88-vdW and 0.29 (25%) in RPBE. In rev-vdW-DF2, all of them were too strong. RPBE's error is mostly that of NH₃ and two alkanes, which it binds too weakly or not at all. In rev-vdW-DF2, 7 differences between them of over 0.2 eV (0.61 on average) were 25% off, and 100% had the right sign. So rev-vdW-DF2 missed our pass mark (0.2 eV and 25%, with differences under 50% off and 85% right in sign). Trends between faces are barely tested. No measured case had a halogen, a precursor or a large ligand, or was on Mo or a compound."], "this_network": {"fragments": 95, "steps": {"with a saddle": 126, "with no saddle on their lowest proposed path": 2, "dropped, since a fragment of theirs falls apart by itself": 2}, "layers": 18}, "how_steps_are_given": "Each functional's list is the reaction energy and the barrier (electronic, in eV), and log10 of the rate constant per second at 200, 300 and 400 °C. All are for the bare face, and count from reactants that lie apart, so crowding changes them. A rate is the constant times each reactant's coverage, and a landing's is for one site at its dose's pressure. The bonds and the prefactor are rev-vdW-DF2's, and the prefactor goes with the electronic barrier at 300 °C. The lists of fastest steps rank only scissions, chosen transfers and desorption, and not additions or most other reverse steps, which may be faster.", "cycle": {"simulation": "rev-vdW-DF2's at 425 °C", "outcome": "self-limited growth, with solid C favoured", "its last cycle's balance for each Co atom, to two figures, without traces but with side reactions, which an endless supply of gas can make huge": "Co(iPr-dad)2(g) + 2.1 SiCl4(g) + 4 H2(g) → 0.99 CoSi2(s) + 0.13 CH3CCH(g) + 0.14 SiCl2(g) + 4.8 C2H4(g) + 0.1 C2H2(g) + 3.9 HCN(g) + 1.9 CH4(g) + 8.2 HCl(g) + 0.12 NH3(g)", "route": "One closed route along that cycle's net flows, for one unit of CoSi2. Others run beside it, so its net reaction needn't be the balance.", "net": {"reaction": "Co(iPr-dad)2(g) + 2 SiCl4(g) + 2 H2(g) → CoSi2(s) + 6 C2H4(g) + 4 HCN(g) + 8 HCl(g)", "electronic energy, and free energy at 200, 300 and 400 °C with each gas at 1 bar, in eV": {"rev-vdW-DF2": [15.46, 4.3, 2.23, 0.18], "r²SCAN+rVV10": [17.2, 6.04, 3.97, 1.92], "optB88-vdW": [15.7, 4.53, 2.47, 0.41], "RPBE": [11.98, 0.81, -1.25, -3.31]}, "agreement": "The functionals disagree on the sign at 300 °C, where they differ by up to 5.22 eV, or 210% of its mean size.", "by_other_methods": {"about": "Enthalpy at 298 K, partly from measurement. The gases and the solid's free atoms are in each method, in Gaussians, with rev-vdW-DF2's vibrations. The atoms condense by their elements' measured enthalpies of sublimation (CRC Handbook, 2000), and a compound forms from its elements in rev-vdW-DF2. It has no spin–orbit coupling, whose lowering of a heavy atom would put deposition further downhill. No rate or simulation uses it. Against the tabulated enthalpies of 12 reductions of gaseous halides and oxides by H₂, the mean absolute error was 0.46 eV (20% of the mean size) in ωB97M-V, 0.55 (23%) in ωB97M(2) and 0.35 (15%) in CCSD(T). So ωB97M-V missed our pass mark (0.5 eV and 15%). On the 26 reactions by which the slabs' methods were checked, the mean absolute error was 0.72 eV (21% of the mean size) in ωB97M-V, 0.85 (25%) in ωB97M(2) and 0.32 (9.4%) in CCSD(T). On the 3 that burn ligands, the mean absolute error was 1.68 eV (2.7% of the mean size) in ωB97M-V, 1.68 (2.7%) in ωB97M(2) and 0.32 (2.1%) in CCSD(T) (on the 1 that gave a value). No scored case had Rh or Ir. The double hybrid ωB97M(2) can break down on Ni and Co complexes: it gives 4.0 eV for Ni(CO)4 → Ni + 4 CO, over twice CCSD(T)'s 1.9. No scored case had Co.", "enthalpy_at_25_°C_eV": {"ωB97M-V": 13.8, "ωB97M(2)": 13.7}}}, "doses": [{"dose": "Co(iPr-dad)2", "sum": "Co(iPr-dad)2(g) + 2 Si* → CoSi2(s) + 4 CHC(C)N* + 14 H2(g) + 2 C2*", "steps": [{"step": "Co(iPr-dad)2(g) → Co(iPr-dad)2*", "rev-vdW-DF2": [-1.9, 0.0, 3.6, 3.6, 3.6], "r²SCAN+rVV10": [-2.29, 0.0, 3.6, 3.6, 3.6], "optB88-vdW": [-2.06, 0.0, 3.6, 3.6, 3.6], "RPBE": [1.47, 1.47, -23.5, -20.6, -18.5]}, {"step": "Co(iPr-dad)2* → Co(CH3CH(CH3)NCHCNCH(CH3)CH3)(iPr-dad)* + H*", "rev-vdW-DF2": [-1.77, 0.91, 7.1, 8.5, 9.5], "r²SCAN+rVV10": [-1.58, 1.43, 1.6, 4.0, 5.6], "optB88-vdW": [-1.58, 0.98, 6.4, 7.9, 9.0], "RPBE": [-1.65, 0.14, 13.0, 13.1, 13.1], "bonds_at_the_saddle": "C–H 1.54 Å", "log10_prefactor": 16.6}, {"step": "Co(CH3CH(CH3)NCHCNCH(CH3)CH3)(iPr-dad)* → Co(iPr-dad)* + CH3CH(CH3)NCHCNCH(CH3)CH3*", "rev-vdW-DF2": [-2.17, 0.87, 4.5, 5.9, 6.9], "r²SCAN+rVV10": [-2.4, 0.62, 7.2, 8.1, 8.8], "optB88-vdW": [-2.01, 1.01, 3.0, 4.7, 5.9], "RPBE": [-2.37, 1.21, 0.9, 2.9, 4.3], "bonds_at_the_saddle": "Co–N 2.30 Å", "log10_prefactor": 13.6}, {"step": "Co(iPr-dad)* → Co* + iPr-dad*", "note": "Its lowest proposed path had no saddle. Any further barrier is the height of a pose on that path over the lowest one.", "rev-vdW-DF2": [-0.3, 0.5, 8.2, 9.2, 9.9], "r²SCAN+rVV10": [-0.36, 0.62, 6.9, 8.2, 9.0], "optB88-vdW": [-0.29, 0.47, 8.5, 9.4, 10.1], "RPBE": [-0.17, 0.26, 10.8, 11.3, 11.7], "log10_prefactor": 13.6}, {"step": "iPr-dad* → CH3CH(CH3)NCHCNCH(CH3)CH3* + H*", "rev-vdW-DF2": [-0.14, 0.48, 10.1, 10.8, 11.2], "r²SCAN+rVV10": [-0.25, 0.6, 8.9, 9.7, 10.3], "optB88-vdW": [-0.13, 0.55, 9.4, 10.1, 10.7], "RPBE": [-0.34, 0.58, 9.1, 9.9, 10.5], "bonds_at_the_saddle": "C–H 1.71 Å", "log10_prefactor": 15.0}, {"step": "CH3CH(CH3)NCHCNCH(CH3)CH3* → CH3CH(CH3)NCHCNC(CH3)CH3* + H*", "times": "2", "rev-vdW-DF2": [0.36, 1.05, 3.2, 4.8, 6.0], "r²SCAN+rVV10": [0.28, 1.07, 2.9, 4.6, 5.8], "optB88-vdW": [0.42, 1.14, 2.2, 4.0, 5.3], "RPBE": [0.67, 1.29, 0.6, 2.7, 4.2], "bonds_at_the_saddle": "C–H 1.75 Å", "log10_prefactor": 14.0}, {"step": "CH3CH(CH3)NCHCNC(CH3)CH3* → CH3CH(CH2)NCHCNC(CH3)CH3* + H*", "times": "2", "rev-vdW-DF2": [0.2, 0.9, 3.9, 5.3, 6.4], "r²SCAN+rVV10": [0.03, 0.83, 4.6, 6.0, 6.9], "optB88-vdW": [0.23, 1.02, 2.6, 4.3, 5.4], "RPBE": [0.1, 1.06, 2.1, 3.9, 5.1], "bonds_at_the_saddle": "C–H 1.53 Å", "log10_prefactor": 13.3}, {"step": "CH3CH(CH2)NCHCNC(CH3)CH3* → CH3CH(CH)NCHCNC(CH3)CH3* + H*", "times": "2", "rev-vdW-DF2": [0.11, 0.52, 9.0, 9.7, 10.3], "r²SCAN+rVV10": [-0.01, 0.49, 9.4, 10.1, 10.6], "optB88-vdW": [0.17, 0.59, 8.3, 9.1, 9.8], "RPBE": [0.17, 0.52, 9.0, 9.7, 10.3], "bonds_at_the_saddle": "C–H 1.65 Å", "log10_prefactor": 14.3}, {"step": "CH3CH(CH)NCHCNC(CH3)CH3* → CH3C(CH3)NCCHN* + CH3CHCH*", "times": "2", "rev-vdW-DF2": [-0.4, 0.73, 6.2, 7.5, 8.4], "r²SCAN+rVV10": [-0.42, 0.75, 6.0, 7.3, 8.3], "optB88-vdW": [-0.39, 0.73, 6.2, 7.5, 8.4], "RPBE": [-0.58, 0.71, 6.5, 7.7, 8.6], "bonds_at_the_saddle": "C–N 2.01 Å", "log10_prefactor": 13.9}, {"step": "CH3C(CH3)NCCHN* → CH3C(CH2)NCCHN* + H*", "times": "2", "rev-vdW-DF2": [0.33, 1.02, 2.3, 4.0, 5.2], "r²SCAN+rVV10": [0.14, 1.03, 2.3, 3.9, 5.1], "optB88-vdW": [0.42, 1.04, 2.2, 3.9, 5.1], "RPBE": [0.58, 1.33, -0.9, 1.3, 2.9], "bonds_at_the_saddle": "C–H 1.63 Å", "log10_prefactor": 13.0}, {"step": "CH3C(CH2)NCCHN* → CH3C(CH)NCCHN* + H*", "times": "2", "rev-vdW-DF2": [-0.07, 0.33, 10.7, 11.2, 11.5], "r²SCAN+rVV10": [-0.11, 0.33, 10.7, 11.2, 11.5], "optB88-vdW": [-0.07, 0.36, 10.4, 10.9, 11.3], "RPBE": [-0.04, 0.36, 10.4, 10.9, 11.3], "bonds_at_the_saddle": "C–H 1.70 Å", "log10_prefactor": 14.1}, {"step": "CH3C(CH)NCCHN* → CH2C(CH)NCCHN* + H*", "times": "2", "rev-vdW-DF2": [0.41, 0.89, 3.9, 5.3, 6.3], "r²SCAN+rVV10": [0.19, 0.8, 4.9, 6.1, 7.0], "optB88-vdW": [0.47, 1.01, 2.7, 4.3, 5.4], "RPBE": [0.87, 1.25, 0.1, 2.2, 3.6], "bonds_at_the_saddle": "C–H 1.55 Å", "log10_prefactor": 13.2}, {"step": "CH2C(CH)NCCHN* → CH2C(C)NCCHN* + H*", "times": "2", "rev-vdW-DF2": [0.96, 1.51, -0.7, 1.9, 3.7], "r²SCAN+rVV10": [0.94, 1.58, -1.5, 1.2, 3.1], "optB88-vdW": [1.01, 1.55, -1.2, 1.5, 3.3], "RPBE": [1.13, 1.72, -2.9, 0.0, 2.1], "bonds_at_the_saddle": "C–H 1.76 Å", "log10_prefactor": 15.1}, {"step": "CH2C(C)NCCHN* → CHC(C)NCCHN* + H*", "times": "2", "rev-vdW-DF2": [0.22, 0.56, 8.1, 9.0, 9.6], "r²SCAN+rVV10": [0.18, 0.62, 7.5, 8.5, 9.2], "optB88-vdW": [0.23, 0.6, 7.7, 8.6, 9.3], "RPBE": [0.25, 0.61, 7.6, 8.6, 9.3], "bonds_at_the_saddle": "C–H 1.79 Å", "log10_prefactor": 13.9}, {"step": "CHC(C)NCCHN* → CHC(C)N* + CCHN*", "times": "2", "rev-vdW-DF2": [-1.05, 0.82, 5.1, 6.5, 7.5], "r²SCAN+rVV10": [-1.14, 0.89, 4.3, 5.8, 6.9], "optB88-vdW": [-1.17, 0.82, 5.0, 6.5, 7.5], "RPBE": [-1.08, 0.79, 5.4, 6.8, 7.8], "bonds_at_the_saddle": "N–C 1.81 Å", "log10_prefactor": 13.7}, {"step": "CH3CHCH* → CH3CCH* + H*", "times": "2", "rev-vdW-DF2": [0.15, 0.77, 5.6, 6.8, 7.7], "r²SCAN+rVV10": [-0.06, 0.69, 6.5, 7.5, 8.3], "optB88-vdW": [0.21, 0.85, 4.8, 6.1, 7.1], "RPBE": [0.28, 0.86, 4.7, 6.0, 7.0], "bonds_at_the_saddle": "C–H 1.42 Å", "log10_prefactor": 13.6}, {"step": "CH3CCH* → CH3CC* + H*", "times": "2", "rev-vdW-DF2": [0.93, 1.73, -3.1, -0.2, 1.9], "r²SCAN+rVV10": [0.89, 1.82, -4.1, -1.0, 1.2], "optB88-vdW": [0.94, 1.83, -4.2, -1.1, 1.1], "RPBE": [0.95, 1.79, -3.7, -0.7, 1.5], "bonds_at_the_saddle": "C–H 1.59 Å", "log10_prefactor": 15.1}, {"step": "CH3CC* → CH2CC* + H*", "times": "2", "rev-vdW-DF2": [0.35, 1.19, 1.0, 3.0, 4.4], "r²SCAN+rVV10": [0.24, 1.26, 0.3, 2.4, 3.9], "optB88-vdW": [0.32, 1.32, -0.4, 1.8, 3.3], "RPBE": [0.42, 1.41, -1.3, 1.1, 2.7], "bonds_at_the_saddle": "C–H 1.70 Å", "log10_prefactor": 13.4}, {"step": "CH2CC* → CHCC* + H*", "times": "2", "rev-vdW-DF2": [0.01, 0.68, 7.3, 8.4, 9.1], "r²SCAN+rVV10": [-0.14, 0.66, 7.5, 8.5, 9.2], "optB88-vdW": [0.11, 0.8, 6.1, 7.3, 8.2], "RPBE": [0.23, 0.86, 5.4, 6.8, 7.7], "bonds_at_the_saddle": "C–H 1.61 Å", "log10_prefactor": 14.4}, {"step": "CCHN* → CHC* + N*", "times": "2", "rev-vdW-DF2": [0.66, 1.08, 2.2, 4.1, 5.5], "r²SCAN+rVV10": [0.46, 0.95, 3.6, 5.3, 6.5], "optB88-vdW": [0.61, 1.05, 2.4, 4.3, 5.7], "RPBE": [0.68, 1.17, 1.2, 3.3, 4.8], "bonds_at_the_saddle": "C–N 2.14 Å", "log10_prefactor": 13.6}, {"step": "CHCC* + N* → CHC(C)N*", "times": "2", "rev-vdW-DF2": [-0.85, 0.5, 7.3, 8.2, 8.9], "r²SCAN+rVV10": [-0.73, 0.63, 5.9, 7.0, 7.8], "optB88-vdW": [-0.8, 0.48, 7.5, 8.3, 9.0], "RPBE": [-0.81, 0.54, 6.8, 7.8, 8.5], "bonds_at_the_saddle": "C–N 2.15 Å", "log10_prefactor": 12.6}, {"step": "CHC* → C2* + H*", "times": "2", "rev-vdW-DF2": [0.43, 1.29, 0.8, 3.1, 4.6], "r²SCAN+rVV10": [0.31, 1.4, -0.4, 2.0, 3.7], "optB88-vdW": [0.41, 1.31, 0.6, 2.9, 4.5], "RPBE": [0.49, 1.3, 0.7, 2.9, 4.5], "bonds_at_the_saddle": "C–H 1.61 Å", "log10_prefactor": 14.4}, {"step": "2 H* → H2*", "times": "14", "rev-vdW-DF2": [0.13, 0.34, 10.7, 11.4, 11.8], "r²SCAN+rVV10": [0.29, 0.49, 9.2, 10.1, 10.7], "optB88-vdW": [0.09, 0.34, 10.7, 11.4, 11.8], "RPBE": [0.07, 0.31, 11.1, 11.7, 12.1], "bonds_at_the_saddle": "H–H 1.38 Å", "log10_prefactor": 14.4}, {"step": "H2* → H2(g)", "times": "14", "rev-vdW-DF2": [0.39, 0.39, 11.3, 11.8, 12.2], "r²SCAN+rVV10": [0.52, 0.52, 9.9, 10.7, 11.2], "optB88-vdW": [0.36, 0.36, 11.6, 12.1, 12.4], "RPBE": [0.22, 0.22, 13.0, 13.1, 13.1], "log10_prefactor": 15.3}, {"step": "Co* → Co(s)", "reaction_energy_eV": {"rev-vdW-DF2": 1.18, "r²SCAN+rVV10": 1.08, "optB88-vdW": 1.07, "RPBE": 1.26}}, {"step": "1/2 Co(s) + Si* → 1/2 CoSi2(s)", "times": "2", "reaction_energy_eV": {"rev-vdW-DF2": -0.68, "r²SCAN+rVV10": -0.55, "optB88-vdW": -0.61, "RPBE": -0.56}}]}, {"dose": "SiCl4", "sum": "2 SiCl4(g) + 6 Si* → 8 SiCl*", "steps": [{"step": "SiCl4(g) → SiCl4*", "times": "2", "rev-vdW-DF2": [-0.42, 0.0, 4.8, 4.8, 4.7], "r²SCAN+rVV10": [-0.51, 0.0, 4.8, 4.8, 4.7], "optB88-vdW": [-0.53, 0.0, 4.8, 4.8, 4.7], "RPBE": [0.26, 0.26, -1.3, -0.6, 0.0]}, {"step": "SiCl4* → SiCl3* + Cl*", "times": "2", "rev-vdW-DF2": [-0.99, 0.47, 7.2, 8.1, 8.7], "r²SCAN+rVV10": [-1.09, 0.6, 5.8, 6.9, 7.7], "optB88-vdW": [-0.89, 0.51, 6.8, 7.8, 8.4], "RPBE": [-0.53, 0.81, 3.6, 5.0, 6.1], "bonds_at_the_saddle": "Si–Cl 2.06 Å", "log10_prefactor": 12.2}, {"step": "SiCl3* → SiCl2* + Cl*", "times": "2", "rev-vdW-DF2": [-0.01, 0.15, 10.9, 11.2, 11.4], "r²SCAN+rVV10": [-0.1, 0.13, 11.2, 11.4, 11.6], "optB88-vdW": [0.0, 0.17, 10.6, 11.0, 11.2], "RPBE": [0.01, 0.17, 10.6, 11.0, 11.2], "bonds_at_the_saddle": "Cl–Si 2.56 Å", "log10_prefactor": 12.5}, {"step": "SiCl2* → SiCl* + Cl*", "times": "2", "rev-vdW-DF2": [-0.48, 0.34, 9.2, 9.9, 10.3], "r²SCAN+rVV10": [-0.7, 0.31, 9.6, 10.1, 10.5], "optB88-vdW": [-0.32, 0.47, 7.9, 8.7, 9.3], "RPBE": [-0.48, 0.35, 9.2, 9.8, 10.2], "bonds_at_the_saddle": "Si–Cl 2.61 Å", "log10_prefactor": 12.8}, {"step": "Cl* + Si* → SiCl*", "times": "6", "rev-vdW-DF2": [-0.43, 0.52, 7.6, 8.6, 9.2], "r²SCAN+rVV10": [-0.47, 0.76, 5.0, 6.4, 7.4], "optB88-vdW": [-0.31, 0.54, 7.4, 8.4, 9.1], "RPBE": [-0.6, 0.61, 6.7, 7.8, 8.6], "bonds_at_the_saddle": "Si–Cl 2.77 Å", "log10_prefactor": 13.1}]}, {"dose": "H2", "sum": "4 CHC(C)N* + 16 H2(g) + 8 SiCl* + 2 C2* → 6 C2H4(g) + 4 HCN(g) + 8 HCl(g) + 8 Si*", "steps": [{"step": "CHC(C)N* → CHCC* + N*", "times": "4", "rev-vdW-DF2": [0.85, 1.34, -0.4, 2.1, 3.8], "r²SCAN+rVV10": [0.73, 1.36, -0.6, 1.9, 3.7], "optB88-vdW": [0.8, 1.29, 0.2, 2.6, 4.2], "RPBE": [0.81, 1.36, -0.5, 2.0, 3.7], "bonds_at_the_saddle": "C–N 2.15 Å", "log10_prefactor": 13.9}, {"step": "CHCC* → C2* + CH*", "times": "4", "rev-vdW-DF2": [0.5, 1.64, -4.0, -1.0, 1.1], "r²SCAN+rVV10": [0.31, 1.75, -5.1, -2.0, 0.3], "optB88-vdW": [0.46, 1.6, -3.5, -0.6, 1.4], "RPBE": [0.43, 1.61, -3.6, -0.7, 1.3], "bonds_at_the_saddle": "C–C 2.26 Å", "log10_prefactor": 13.4}, {"step": "H2(g) → H2*", "times": "16", "rev-vdW-DF2": [-0.39, 0.0, 5.8, 5.7, 5.7], "r²SCAN+rVV10": [-0.52, 0.0, 5.8, 5.7, 5.7], "optB88-vdW": [-0.36, 0.0, 5.8, 5.7, 5.7], "RPBE": [-0.22, 0.0, 5.7, 5.5, 5.3]}, {"step": "SiCl* → Cl* + Si*", "times": "8", "rev-vdW-DF2": [0.43, 0.95, 2.8, 4.5, 5.8], "r²SCAN+rVV10": [0.47, 1.23, -0.3, 2.0, 3.6], "optB88-vdW": [0.31, 0.86, 3.8, 5.4, 6.5], "RPBE": [0.6, 1.21, 0.0, 2.2, 3.8], "bonds_at_the_saddle": "Si–Cl 2.77 Å", "log10_prefactor": 12.9}, {"step": "H2* → 2 H*", "times": "16", "rev-vdW-DF2": [-0.13, 0.21, 12.0, 12.3, 12.5], "r²SCAN+rVV10": [-0.29, 0.2, 12.2, 12.5, 12.7], "optB88-vdW": [-0.09, 0.25, 11.7, 12.0, 12.3], "RPBE": [-0.07, 0.24, 11.8, 12.1, 12.3], "bonds_at_the_saddle": "H–H 1.38 Å", "log10_prefactor": 14.2}, {"step": "C2* + H* → CHC*", "times": "6", "rev-vdW-DF2": [-0.43, 0.86, 4.5, 6.0, 7.1], "r²SCAN+rVV10": [-0.31, 1.09, 2.0, 4.0, 5.4], "optB88-vdW": [-0.41, 0.9, 4.0, 5.7, 6.8], "RPBE": [-0.49, 0.81, 5.0, 6.4, 7.5], "bonds_at_the_saddle": "C–H 1.61 Å", "log10_prefactor": 13.6}, {"step": "CHC* + H* → C2H2*", "times": "6", "rev-vdW-DF2": [-1.01, 0.82, 4.9, 6.4, 7.4], "r²SCAN+rVV10": [-0.97, 0.94, 3.6, 5.3, 6.4], "optB88-vdW": [-1.03, 0.9, 4.0, 5.6, 6.7], "RPBE": [-1.07, 0.85, 4.6, 6.1, 7.1], "bonds_at_the_saddle": "C–H 1.60 Å", "log10_prefactor": 13.6}, {"step": "C2H2* + H* → CH2CH*", "times": "6", "rev-vdW-DF2": [-0.11, 0.61, 6.6, 7.7, 8.5], "r²SCAN+rVV10": [0.11, 0.74, 5.2, 6.6, 7.6], "optB88-vdW": [-0.18, 0.63, 6.4, 7.6, 8.4], "RPBE": [-0.22, 0.58, 6.9, 8.0, 8.8], "bonds_at_the_saddle": "C–H 1.45 Å", "log10_prefactor": 13.1}, {"step": "CH2CH* + H* → C2H4*", "times": "6", "rev-vdW-DF2": [-0.28, 0.79, 4.6, 6.1, 7.1], "r²SCAN+rVV10": [-0.17, 0.72, 5.4, 6.7, 7.6], "optB88-vdW": [-0.41, 0.9, 3.5, 5.1, 6.3], "RPBE": [-0.44, 0.85, 4.0, 5.5, 6.6], "bonds_at_the_saddle": "C–H 1.46 Å", "log10_prefactor": 13.0}, {"step": "C2H4* → C2H4(g)", "times": "6", "rev-vdW-DF2": [1.42, 1.42, 2.6, 5.1, 6.8], "r²SCAN+rVV10": [1.61, 1.61, 0.6, 3.5, 5.4], "optB88-vdW": [1.48, 1.48, 1.9, 4.5, 6.3], "RPBE": [0.85, 0.85, 8.7, 10.1, 11.1], "log10_prefactor": 17.6}, {"step": "CH* + N* → HCN*", "times": "4", "rev-vdW-DF2": [0.21, 1.21, 0.3, 2.5, 4.1], "r²SCAN+rVV10": [0.38, 1.49, -2.7, 0.0, 1.9], "optB88-vdW": [0.28, 1.2, 0.4, 2.6, 4.1], "RPBE": [0.14, 1.25, -0.2, 2.1, 3.7], "bonds_at_the_saddle": "C–N 2.18 Å", "log10_prefactor": 13.1}, {"step": "HCN* → HCN(g)", "times": "4", "rev-vdW-DF2": [1.46, 1.46, 2.2, 4.8, 6.6], "r²SCAN+rVV10": [1.75, 1.75, -0.9, 2.2, 4.4], "optB88-vdW": [1.39, 1.39, 3.0, 5.4, 7.1], "RPBE": [0.78, 0.78, 9.4, 10.7, 11.7], "log10_prefactor": 17.6}, {"step": "Cl* + H* → HCl*", "times": "8", "rev-vdW-DF2": [1.09, 1.17, 1.6, 3.7, 5.1], "r²SCAN+rVV10": [1.31, 1.41, -1.0, 1.5, 3.3], "optB88-vdW": [1.06, 1.15, 1.7, 3.8, 5.2], "RPBE": [0.92, 1.01, 3.2, 5.0, 6.3], "bonds_at_the_saddle": "Cl–H 1.47 Å", "log10_prefactor": 13.9}, {"step": "HCl* → HCl(g)", "times": "8", "rev-vdW-DF2": [0.28, 0.28, 11.7, 12.0, 12.2], "r²SCAN+rVV10": [0.34, 0.34, 10.9, 11.4, 11.7], "optB88-vdW": [0.31, 0.31, 11.3, 11.7, 12.0], "RPBE": [-0.08, 0.0, 13.0, 13.1, 13.1], "log10_prefactor": 14.4}]}]}, "competing_reactions": {"fastest_steps_of_each_reactant_and_ligand": {"Co(iPr-dad)2*": [{"step": "Co(iPr-dad)2* → Co(CH3CH(CH3)NCHCNCH(CH3)CH3)(iPr-dad)* + H*", "values": "as above"}, {"step": "Co(iPr-dad)2* → Co(iPr-dad)2(g)", "rev-vdW-DF2": [1.9, 1.9, 4.3, 7.7, 10.0], "r²SCAN+rVV10": [2.29, 2.29, 0.1, 4.2, 7.1], "optB88-vdW": [2.06, 2.06, 2.6, 6.3, 8.8], "RPBE": [-1.47, 0.0, 13.0, 13.1, 13.1], "log10_prefactor": 24.4}, {"step": "Co(iPr-dad)2* → Co(iPr-dad)* + iPr-dad*", "rev-vdW-DF2": [-3.81, 0.89, 5.5, 7.0, 8.2], "r²SCAN+rVV10": [-3.72, 0.59, 8.6, 9.6, 10.4], "optB88-vdW": [-3.46, 0.92, 5.1, 6.8, 7.9], "RPBE": [-3.68, 0.52, 9.4, 10.3, 10.9], "bonds_at_the_saddle": "Co–N 2.42 Å", "log10_prefactor": 14.8}], "SiCl4*": [{"step": "SiCl4* → SiCl4(g)", "rev-vdW-DF2": [0.42, 0.42, 11.8, 12.4, 12.7], "r²SCAN+rVV10": [0.51, 0.51, 10.9, 11.6, 12.1], "optB88-vdW": [0.53, 0.53, 10.6, 11.4, 11.9], "RPBE": [-0.26, 0.0, 13.0, 13.1, 13.1], "log10_prefactor": 16.1}, {"step": "SiCl4* → SiCl3* + Cl*", "values": "as above"}], "H2*": [{"step": "H2* → 2 H*", "values": "as above"}, {"step": "H2* → H2(g)", "values": "as above"}], "iPr-dad*": [{"step": "iPr-dad* → CH3CH(CH3)NCHCNCH(CH3)CH3* + H*", "values": "as above"}, {"step": "iPr-dad* → iPr-dad(g)", "rev-vdW-DF2": [2.69, 2.69, -7.6, -2.7, 0.6], "r²SCAN+rVV10": [3.12, 3.12, -12.1, -6.5, -2.6], "optB88-vdW": [2.74, 2.74, -8.0, -3.1, 0.3], "RPBE": [0.35, 0.35, 13.0, 13.1, 13.1], "log10_prefactor": 21.0}]}, "the_precursor_alone": {"about": "One dose and purge of the precursor on the clean face at 400 °C, in rev-vdW-DF2's simulation.", "gases_given_off_less_taken_up_per_nm2": {"H2(g)": 9.2, "Co(iPr-dad)2(g)": -0.72, "HCN(g)": 0.61, "CH3CCH(g)": 0.029}, "left_on_each_nm2": {"Si*": 7.4, "Co*": 3.8, "CHC(C)N*": 2.2, "C2*": 1.1, "CHCHCH*": 0.55, "CHCC*": 0.09}, "one_of_its_routes": "Co(iPr-dad)2(g) → Co* + 4 CHC(C)N* + 14 H2(g) + 2 C2*", "steps": [{"step": "Co(iPr-dad)2(g) → Co(iPr-dad)2*", "values": "as above"}, {"step": "Co(iPr-dad)2* → Co(CH3CH(CH3)NCHCNCH(CH3)CH3)(iPr-dad)* + H*", "values": "as above"}, {"step": "Co(CH3CH(CH3)NCHCNCH(CH3)CH3)(iPr-dad)* → Co(iPr-dad)* + CH3CH(CH3)NCHCNCH(CH3)CH3*", "values": "as above"}, {"step": "Co(iPr-dad)* → Co* + iPr-dad*", "values": "as above"}, {"step": "iPr-dad* → CH3CH(CH3)NCHCNCH(CH3)CH3* + H*", "values": "as above"}, {"step": "CH3CH(CH3)NCHCNCH(CH3)CH3* → CH3CH(CH3)NCHCNC(CH3)CH3* + H*", "times": "2", "values": "as above"}, {"step": "CH3CH(CH3)NCHCNC(CH3)CH3* → CH3CH(CH2)NCHCNC(CH3)CH3* + H*", "times": "2", "values": "as above"}, {"step": "CH3CH(CH2)NCHCNC(CH3)CH3* → CH3CH(CH)NCHCNC(CH3)CH3* + H*", "times": "2", "values": "as above"}, {"step": "CH3CH(CH)NCHCNC(CH3)CH3* → CH3C(CH3)NCCHN* + CH3CHCH*", "times": "2", "values": "as above"}, {"step": "CH3C(CH3)NCCHN* → CH3C(CH2)NCCHN* + H*", "times": "2", "values": "as above"}, {"step": "CH3C(CH2)NCCHN* → CH3C(CH)NCCHN* + H*", "times": "2", "values": "as above"}, {"step": "CH3C(CH)NCCHN* → CH2C(CH)NCCHN* + H*", "times": "2", "values": "as above"}, {"step": "CH2C(CH)NCCHN* → CH2C(C)NCCHN* + H*", "times": "2", "values": "as above"}, {"step": "CH2C(C)NCCHN* → CHC(C)NCCHN* + H*", "times": "2", "values": "as above"}, {"step": "CHC(C)NCCHN* → CHC(C)N* + CCHN*", "times": "2", "values": "as above"}, {"step": "CH3CHCH* → CH3CCH* + H*", "times": "2", "values": "as above"}, {"step": "CH3CCH* → CH3CC* + H*", "times": "2", "values": "as above"}, {"step": "CH3CC* → CH2CC* + H*", "times": "2", "values": "as above"}, {"step": "CH2CC* → CHCC* + H*", "times": "2", "values": "as above"}, {"step": "CCHN* → CHC* + N*", "times": "2", "values": "as above"}, {"step": "CHCC* + N* → CHC(C)N*", "times": "2", "values": "as above"}, {"step": "CHC* → C2* + H*", "times": "2", "values": "as above"}, {"step": "2 H* → H2*", "times": "14", "values": "as above"}, {"step": "H2* → H2(g)", "times": "14", "values": "as above"}]}, "by_thermodynamics": {"about": "Each reactant's most favourable overall reaction by itself or with the film, whatever its rate, among the calculated solids and this network's gases, by rev-vdW-DF2's free energy at 300 °C.", "Co(iPr-dad)2": {"reaction": "20 CoSi2(s) + Co(iPr-dad)2(g) → Si3N4(s) + 21 CoSi(s) + 16 SiC(s) + 16 H2(g)", "electronic energy, and free energy at 200, 300 and 400 °C with each gas at 1 bar, in eV": {"rev-vdW-DF2": [-11.23, -21.73, -23.21, -24.68], "r²SCAN+rVV10": [-10.96, -21.47, -22.94, -24.41], "optB88-vdW": [-12.04, -22.54, -24.02, -25.49], "RPBE": [-5.83, -16.33, -17.81, -19.28]}, "agreement": "The functionals agree on the sign at 300 °C, where they differ by up to 6.21 eV, or 28% of its mean size."}, "SiCl4": "none", "H2": "none"}, "decomposition_in_the_gas": {"method": "Single points in Gaussian bases in our DFT code, on PBE0-D3(BJ) structures, for the single steps that a search with the learned potential OrbMol-v2 found likeliest. Saddles have transition-state theory's rates, and bonds that break without one a ceiling, from rejoining at every collision. The rates are for 10 Pa of the vapour in 100 Pa of N2, and are forward ones alone, so less is lost where the products rejoin. Surfaces, chains and routes of several steps aren't counted, and can be far faster. Against 5 measured rates of silanes' and aluminium alkyls' eliminations at high pressure, the rates were off by a mean factor of 18.1 in ωB97M-V, 19.8 in PBE0-D3(BJ) and 86.0 in r²SCAN-D4. As free-energy barriers, in ωB97M-V, 8 differences between them of over 0.2 eV (0.68 on average) were 29% off, and 100% had the right sign. So ωB97M-V missed our pass mark (tenfold, with differences under 50% off and 85% right in sign). No transition metal's rate was checked, nor the slowing at low pressure. These rates aren't in the simulation.", "Co(iPr-dad)2": {"fastest_at_400_°C": "Co(iPr-dad)2 → Co(CH3CH(CH3)NCHCHNCHCH3)(iPr-dad) + CH3", "doubts": ["The total lacks Co(iPr-dad)2 → Co(CH3CH(CH3)NCHCHNH)(iPr-dad) + CH3CHCH2, which has no rate but may be faster."], "log10 of a ceiling on the calculated channels' forward rate per second at 200, 300 and 400 °C": {"ωB97M-V": [-4.6, -0.4, 2.6], "PBE0-D3(BJ)": [-3.8, 0.3, 3.2], "r²SCAN-D4": [-2.3, 1.6, 4.3], "ωB97M(2)": [-4.8, -0.5, 2.5]}}, "SiCl4": {"fastest_at_400_°C": "SiCl4 → SiCl3 + Cl", "log10 of a ceiling on the calculated channels' forward rate per second at 200, 300 and 400 °C": {"ωB97M-V": [-33.7, -25.2, -19.3], "PBE0-D3(BJ)": [-31.8, -23.6, -18.0], "r²SCAN-D4": [-31.6, -23.5, -17.9], "ωB97M(2)": [-33.3, -24.9, -19.1], "CCSD(T)": [-32.7, -24.4, -18.6]}}, "H2": {"fastest_at_400_°C": "H2 → 2 H", "log10 of a ceiling on the calculated channels' forward rate per second at 200, 300 and 400 °C": {"ωB97M-V": [-39.8, -31.6, -25.8], "PBE0-D3(BJ)": [-38.0, -30.1, -24.5], "r²SCAN-D4": [-39.4, -31.3, -25.6], "ωB97M(2)": [-39.8, -31.6, -25.8], "CCSD(T)": [-40.2, -31.9, -26.1]}}}}, "simulated_growth": {"about": "Simulated every 25 °C. Growth is the metal's atoms a nm² in the last cycle, and counts from 0.15. It's unlimited, as in chemical vapour deposition, if it's over 30 or if a dose of the precursor by itself still deposits over a quarter as much after 200 to 1,900 s of it, on the shared steps, which lack any traps or routes that this cycle's add. That deposit may then still be changing, by tenfold or more. What one reactant deposits otherwise is named at about that share, and etching is a net loss of the metal. Such rates assume an endless supply of gas. Self-limited growth needn't be saturated, since the cycle may clear the residues that stop a reactant by itself. A window is where growth is self-limited, the metal's share of the deposit is within 9 at.% of the film's, the precursor doesn't go on depositing with its residues, and no foreign solid is named. One is named only if it's favoured at the end of every dose (in unlimited growth, of the precursor's), among the elements and the incomplete set of compounds, nearly all binary, that were calculated. The face also has to hold over one atom a nm² of each of its foreign elements, even if only in whole ligands, so a solid may be favoured within a window too. Of several, the one that gains most for each of its atoms is named, though another may be more stable. Wherever growth passed those tests as self-limited, up to five cycles were also run with the precursor's dose 100 times as long, and likewise with that of any co-reactant with Al or Zn. The precursor's part of a deposit is its metal, and that co-reactant's is all the rest. Unless that part was then under 4.5 atoms a nm², or under 7.5 times the usual growth, whole runs followed with the dose 10 and 100 times as long, and one that swings gives its mean. A rise from one length to the next is steep if each usual dose's length adds over 0.15 atoms a nm², and over a quarter of the usual growth. Growth doesn't count as self-limited where that part passes 45 atoms a nm² (80 for the precursor on a metal, with a co-reactant of Si or B, or with one of Al or Zn where the precursor alone deposits under 0.15) with or after a steep rise, even if it then levels off. Where the hundredfold dose gave under 45, but over 13.5 and over 22.5 times the usual growth, a dose 1,000 times as long was run too, which counts only if its own rise is steep. All those runs start from the clean face, which a longer dose can poison sooner, so a rise can be missed. The amounts are given up to 400 °C, and not for the further runs. All four functionals put every checked deposition from a halide, a carbonyl or RuO4 too far uphill, by about half of its enthalpy's mean size, so a lack of growth, or etching, may be false even where they agree.", "doubt": "The precursor's carbon has no sink in the model's main runs, so any that stays shuts the face, and limits the growth by assumption. A lack of deposition by the precursor alone, or a window's upper end, is therefore no sign that it's stable. In the other limit, if its carbon can also become graphite with no barrier, which may be too easy, the precursor alone first goes on depositing at 500 °C in rev-vdW-DF2. Only bare C atoms and chains become graphite, so any other fragments can jam the face, and delay that by over 100 K. ", "rev-vdW-DF2": {"outcomes": {"50 to 375 °C": "no growth of CoSi2, with solid Si3N4 favoured", "400 °C": "no growth of CoSi2, with solid C favoured", "425 °C": "self-limited growth, with solid C favoured", "450 °C": "self-limited growth, off the film's composition, with solid C favoured", "475 °C": "self-limited growth, off the film's composition, with solid C favoured; a dose converts or removes nearly all of the main solid within reach, so the amounts may depend on that assumed depth", "500 to 650 °C": "self-limited growth, off the film's composition; a dose converts or removes nearly all of the main solid within reach, so the amounts may depend on that assumed depth"}, "°C": [100, 150, 200, 250, 300, 350, 400], "Co in a cycle": [0, 0, 0, 0, 0, 0, 0.054], "Si in a cycle": [0, 0, 0, 0.0087, 0.0077, 0.0065, 0.11], "Co from the precursor alone, with no sink for its carbon": [0, 0, 0, 0, 0, 0, 0], "Co from the precursor alone, if its residues can form solids, and its carbon graphite, with no barrier": [0, 0, 0, 0, 0, 0, 0], "still_changing_in_the_last_cycle": "300, 375 and 450 °C", "C left in broken ligands by its first dose": [16, 15, 14, 12, 12, 10, 11], "at_400_°C_where_the_cycles_give_no_growth": {"left_on_each_nm2": {"Si*": 14, "CHCHCH*": 4.4, "Co*": 2.6, "N*": 0.33}, "most_limiting_step": "CH2CHCH* → C2H2* + CH2*, in the dose and purge of H2. Its barrier on the bare face is 1.23 eV. Made ten times faster both ways, it raises the growth a few cycles later from 0.054 to 0.11, the most of 53 tried that pile up no residue. Over the last 20 of 200 more cycles the mean growth is 0.11 with that haste, and 0.054 without."}}, "r²SCAN+rVV10": {"outcomes": {"50 to 375 °C": "no growth of CoSi2, with solid Si3N4 favoured", "400 °C": "no growth of CoSi2, with solid SiC favoured", "425 to 475 °C": "self-limited growth, with solid SiC favoured", "500 to 550 °C": "self-limited growth", "575 °C": "self-limited growth, off the film's composition", "600 to 650 °C": "self-limited growth, off the film's composition; a dose converts or removes nearly all of the main solid within reach, so the amounts may depend on that assumed depth"}, "°C": [100, 150, 200, 250, 300, 350, 400], "Co in a cycle": [0, 0, 0, 0, 0, 0.01, 0.1], "Si in a cycle": [0, 0, 0, 0.0081, 0.0098, 0.02, 0.2], "Co from the precursor alone, with no sink for its carbon": [0, 0, 0, 0, 0, 0, 0], "Co from the precursor alone, if its residues can form solids, and its carbon graphite, with no barrier": [0, 0, 0, 0, 0, 0, 0], "still_changing_in_the_last_cycle": "75 and 400 °C", "C left in broken ligands by its first dose": [15, 15, 15, 13, 12, 12, 11], "at_400_°C_where_the_cycles_give_no_growth": {"left_on_each_nm2": {"Si*": 13, "CHCHCH*": 4.2, "Co*": 3.4, "SiCl*": 0.93}, "most_limiting_step": "CH2CHCH* → C2H2* + CH2*, in the dose and purge of H2. Its barrier on the bare face is 1.18 eV. Made ten times faster both ways, it raises the growth a few cycles later from 0.1 to 0.38, the most of 36 tried that pile up no residue. Over the last 20 of 200 more cycles the mean growth is 0.39 with that haste, and 0.1 without."}}, "optB88-vdW": {"outcomes": {"50 to 375 °C": "no growth of CoSi2, with solid Si3N4 favoured", "400 to 425 °C": "no growth of CoSi2, with solid C favoured; a dose converts or removes nearly all of the main solid within reach, so the amounts may depend on that assumed depth", "450 to 500 °C": "self-limited growth, off the film's composition, with solid C favoured; a dose converts or removes nearly all of the main solid within reach, so the amounts may depend on that assumed depth", "525 °C": "self-limited growth, off the film's composition; a dose converts or removes nearly all of the main solid within reach, so the amounts may depend on that assumed depth", "550 to 650 °C": "self-limited growth, off the film's composition"}, "°C": [100, 150, 200, 250, 300, 350, 400], "Co in a cycle": [0, 0, 0, 0, 0, 0, 0.036], "Si in a cycle": [0, 0, 0, 0.0075, 0, 0.0056, 0.024], "Co from the precursor alone, with no sink for its carbon": [0, 0, 0, 0, 0, 0, 0], "Co from the precursor alone, if its residues can form solids, and its carbon graphite, with no barrier": [0, 0, 0, 0, 0, 0, 0.007], "still_changing_in_the_last_cycle": "250 °C", "C left in broken ligands by its first dose": [15, 15, 15, 12, 11, 9.9, 11], "at_400_°C_where_the_cycles_give_no_growth": {"left_on_each_nm2": {"Co*": 5.0, "CHCHCH*": 4.4, "CoCl*": 1.5, "N*": 0.25}, "most_limiting_step": "CHCHCH* → C2H2* + CH*, in the dose and purge of SiCl4. Its barrier on the bare face is 2.20 eV. Made ten times faster both ways, it raises the growth a few cycles later from 0.036 to 0.071, the most of 44 tried that pile up no residue. Over the last 20 of 200 more cycles the mean growth is 0.074 with that haste, and 0.036 without."}}, "RPBE": {"outcomes": {"50 to 650 °C": "no growth of CoSi2"}, "°C": [100, 150, 200, 250, 300, 350, 400], "Co in a cycle": [0, 0, 0, 0, 0, 0, 0], "Si in a cycle": [0, 0, 0, 0, 0, 0, 0], "Co from the precursor alone, with no sink for its carbon": [0, 0, 0, 0, 0, 0, "etches all within reach"], "Co from the precursor alone, if its residues can form solids, and its carbon graphite, with no barrier": [0, 0, 0, 0, 0, 0, 0], "where_the_film_loses_almost_only_Si,_which_can't_last": "450 to 650 °C", "C left in broken ligands by its first dose": [0, 0, 0, 0, 0, 0, 0], "at_400_°C_where_the_cycles_give_no_growth": {"left_on_each_nm2": {"Si*": 10, "Co*": 4.6}}}, "rev-vdW-DF2, if every adsorbate crowds every other": {"50 to 225 °C": "no growth of CoSi2, with solid Si3N4 favoured", "250 °C": "no growth of CoSi2, with solid SiC favoured", "275 to 650 °C": "no growth of CoSi2"}, "rev-vdW-DF2, if a metal atom can join or leave the film with one halogen, as at a kink": {"50 to 375 °C": "no growth of CoSi2, with solid Si3N4 favoured", "400 °C": "no growth of CoSi2, with solid C favoured", "425 °C": "self-limited growth, with solid C favoured", "450 °C": "self-limited growth, off the film's composition, with solid C favoured", "475 °C": "self-limited growth, off the film's composition, with solid C favoured; a dose converts or removes nearly all of the main solid within reach, so the amounts may depend on that assumed depth", "500 to 650 °C": "self-limited growth, off the film's composition; a dose converts or removes nearly all of the main solid within reach, so the amounts may depend on that assumed depth"}}, "one_simulated_cycle": {"about": "Cycle 100 of rev-vdW-DF2's simulation at 425 °C, on each nm². Only the largest amounts are given.", "doses": [{"dose": "Co(iPr-dad)2", "gases_given_off_less_taken_up": {"H2(g)": 2.4, "HCN(g)": 0.42, "Co(iPr-dad)2(g)": -0.19, "CH3CCH(g)": 0.023}, "left_after_its_purge": {"Si*": 13, "CHCHCH*": 3.4, "Co*": 3.0, "CHC(C)N*": 0.7, "C2*": 0.17, "CHCC*": 0.072}, "change_in_solids": {"CoSi2(s)": 0.12}}, {"dose": "SiCl4", "gases_given_off_less_taken_up": {"SiCl4(g)": -0.4, "HCN(g)": 0.058, "H2(g)": 0.041, "SiCl2(g)": 0.025}, "left_after_its_purge": {"Si*": 11, "CHCHCH*": 3.4, "Co*": 2.7, "SiCl*": 1.6, "CHC(C)N*": 0.66, "CHCC*": 0.18}, "change_in_solids": {"CoSi2(s)": 0.32, "CoSi(s)": -0.031}}, {"dose": "H2", "gases_given_off_less_taken_up": {"H2(g)": -3.2, "HCl(g)": 1.6, "C2H4(g)": 0.91, "CH4(g)": 0.35, "HCN(g)": 0.25, "NH3(g)": 0.023, "C2H2(g)": 0.017}, "left_after_its_purge": {"Si*": 13, "CHCHCH*": 3.4, "Co*": 2.9, "N*": 0.34}, "change_in_solids": {"CoSi2(s)": -0.25, "CoSi(s)": 0.022}}]}, "simulated_window_up_to_400_°C": {"rev-vdW-DF2": "none", "r²SCAN+rVV10": "none", "optB88-vdW": "none", "RPBE": "none", "agreement": "No functional has one.", "rev-vdW-DF2, if every adsorbate crowds every other": "none", "rev-vdW-DF2, if a metal atom can join or leave the film with one halogen, as at a kink": "none"}}